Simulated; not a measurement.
{"formula": "CaCrO4", "space_group": "I4_1/amd", "property": "large polarons", "method": {"name": "r²SCAN, by Fröhlich's model and Feynman's solution of it, from the band masses, the Born charges and the vibrations at Γ", "program": "dft", "known_error": "In our tests on six simple semiconductors and halides, the electrons' coupling lay within 20% of the value that follows from measurements in five (listed by Devreese, arXiv:cond-mat/0004497) and was half of it in CuCl (whose measured phonon we took from memory), and holes, edges of d or f bands and compounds of Pb, Bi or Po weren't tested."}, "notes": ["Masses are in electron masses, at the polar phonons' energy from each band edge, and α is the Fröhlich coupling. The model leaves out short-range forces, which can trap a carrier whatever its α.", "The remaining notes are on the crystal's structure and ground state.", "In a chromate or an alkali metal's vanadate, the gap in r²SCAN can be too wide, as four were by 15 to 23% in our tests."], "caution": "Some of these results are doubtful; see the notes after them.", "structure": {"origin_choice": 2, "cell": {"a": 7.23, "c": 6.254}, "sites": [["Ca", "4a", 0, 0.75, 0.125], ["Cr", "4b", 0, 0.25, 0.375], ["O", "16h", 0, 0.0702, 0.2154]], "relaxed_in": "r²SCAN", "starting_structure": "a measured one from the Crystallography Open Database"}, "values": {"electron_frohlich_coupling": 3.24, "electron_polaron_binding_meV": 189, "electron_polaron_mass_m_e": 2.8, "hole_frohlich_coupling": 6.32, "hole_polaron_binding_meV": null, "hole_polaron_mass_m_e": null, "mean_longitudinal_polar_phonon_meV": 56}, "ground_state": {"method": "r²SCAN", "program": "dft", "energy_above_hull_meV_per_atom": 0, "magnetic_order": "none"}, "notes_on_the_results": {"notes": ["ε∞ is 3.41 and ε₀ is 8.01, and 1/ε∞ − 1/ε₀, as a mean over directions, is 0.167. The longitudinal polar modes that screen most lie between 36 and 126 meV. One mean stands for them only roughly.", "Electrons, at Γ: the conductivity mass is 1.4, and α uses ⟨√m⟩² = 1.4. Summed over the polar modes, α is 3.24, and with a mean phonon of 56 meV the length √(ħ/2mω) is 6.9 Å. The polaron is bound by 189 meV, and its mass is 2.8.", "Holes, at Γ: the conductivity mass is 4.8, and α uses ⟨√m⟩² = 5.4. Summed over the polar modes, α is 6.32, and with a mean phonon of 56 meV the length √(ħ/2mω) is 3.5 Å. The polaron is bound by 401 meV, and its mass is 92. With the band's anisotropy, the coupling is taken to add to the polaron's mass as α = 7.34 would in a round band. By direction and band, the masses run from about 3.3 to 13 or more, so one mass stands for them only roughly. The polaron's binding and mass count as no value, since so strongly coupled a carrier may well trap itself and hop, which a large polaron's model doesn't describe."]}, "run_times": {"this_property": ["r²SCAN DFPT Γ-point phonons, permittivity and Born charges with their ground state (12 atoms, 5×5×5 k-mesh, 5×5×5 k-mesh for the density and further k-points of its own for the field's response): 21 s on 16 vCPUs (AMD EPYC).", "r²SCAN single point with band energies (12 atoms, 4×4×4 k-mesh, bands at 49 k-points): 14 s on 4 vCPUs (AMD EPYC).", "Together these used 6.5 vCPU-minutes."]}}